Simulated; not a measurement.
{"formula": "Ti2Ru5AlB2", "space_group": "P4/mbm", "property": "relaxed structure and formation energy", "method": {"name": "r²SCAN", "program": "dft", "known_error": "On alloys and other crystals with few anions or none in our tests, it missed measured formation enthalpies by 0.05 eV per atom and volumes by 1.5% on average. Its competing phases and elements may have used any of our builds. Put on one zero, their energies agreed within 0.13 meV per atom in nine of ten, but about one magnetic run in fifty ended in another state."}, "notes": ["A learned potential took the relaxation's first steps, and DFT finished it. No distortion of lower symmetry was looked for, except any that an order of spins or orbitals brings, so the crystal may be unstable against one.", "The hull is built from a list of measured and predicted phases of these elements, in the same method. Most of those were relaxed by a learned potential and then loosely by DFT, which in a few left the potential's cell as it was.", "In our tests the cohesive energies of 22 transition metals missed by 0.4 eV per atom on average, and a compound carries its elements' errors in proportion.", "The states at the Fermi level are averaged over about 0.1 eV.", "A label such as Ru1 counts that element's sites, in the structure's order.", "Our list of phases has no other structure of this formula, so none was compared."], "structure": {"cell": {"a": 9.138, "c": 2.977}, "sites": [["Ti", "4g", 0.1748, 0.6748, 0], ["Ru", "2c", 0, 0.5, 0.5], ["Ru", "8j", 0.0725, 0.213, 0.5], ["Al", "2a", 0, 0, 0], ["B", "4g", 0.3741, 0.8741, 0]], "relaxed_in": "r²SCAN", "before_relaxation": {"source": "a calculated one from the Alexandria database", "space_group": "P4/mbm", "cell": {"a": 9.202, "c": 2.998}, "sites": [["Ti", "4g", 0.1751, 0.6751, 0], ["Ru", "2c", 0, 0.5, 0.5], ["Ru", "8j", 0.0721, 0.2132, 0.5], ["Al", "2a", 0, 0, 0], ["B", "4g", 0.3737, 0.8737, 0]]}}, "values": {"formation_energy_eV_per_atom": -0.675, "energy_above_hull_meV_per_atom": 0, "cohesive_energy_eV_per_atom": 6.36, "band_gap_eV": 0.0, "states_at_fermi_level_per_eV_per_atom": 0.54, "unenhanced_sommerfeld_coefficient_mJ_per_K2_per_mol_of_atoms": 1.26, "density_g_per_cm3": 8.68, "volume_Å3_per_atom": 12.43, "magnetic_order": "none", "dimensions_of_bonding": 3, "is_polar": false, "nearest_neighbours_Å": {"Ru–B": 2.15, "Ru–Al": 2.54, "Ti–B": 2.58}, "neighbours": {"Ti": "3 B (1 at 2.58 and 2 at 2.78 Å), 10 Ru (2 at 2.71, 4 at 2.77 and 4 at 2.89 Å) and 2 Ti at 2.98 Å", "Ru1": "4 B at 2.20 Å, 6 Ru (4 at 2.70 and 2 at 2.98 Å) and 4 Ti at 2.71 Å", "Ru2": "2 B at 2.15 Å (88° apart), 2 Al at 2.54 Å, 6 Ru at 2.70 to 2.98 Å and 4 Ti (2 at 2.77 and 2 at 2.89 Å)", "Al": "8 Ru at 2.54 Å [cube]", "B": "6 Ru (4 at 2.15 and 2 at 2.20 Å) and 3 Ti (1 at 2.58 and 2 at 2.78 Å)"}, "shortest_distances_of_other_pairs_Å": {"Al–Al": 2.98, "Ti–Al": 3.37}, "lowest_mixture_of_other_formulas": [{"formula": "Ru2TiAl", "space_group": "Fm-3m", "share_of_atoms": 0.4, "formation_energy_eV_per_atom": -0.829, "structure_is_from": "the Materials Project"}, {"formula": "TiB2", "space_group": "P6/mmm", "share_of_atoms": 0.3, "formation_energy_eV_per_atom": -1.115, "structure_is_from": "the Materials Project"}, {"formula": "Ru", "share_of_atoms": 0.3}], "energy_above_that_mixture_meV_per_atom": -9}, "notes_on_the_results": {"notes": ["The formation energy is relative to ω-Ti (lower in r²SCAN than its usual form), hcp Ru, fcc Al and α-rhombohedral B.", "No lower state came from starting with parallel or opposed spins."]}, "run_times": {"relaxation_and_ground_state": ["The learned potential PET-MAD, first guess at the structure, which DFT may not use (20 atoms): 16 s on 4 vCPUs (AMD EPYC).", "r²SCAN single point, 7 runs (20 atoms): from 12 s (126 k-points, light settings) to 31 s (126 k-points, spin-polarised, light settings) on 4 vCPUs (AMD EPYC), summing to 2.5 min.", "r²SCAN single point, 6 runs: from 8 s (20 atoms, 126 k-points, spin-polarised, light settings) to 23 s (40 atoms, 72 k-points, spin-polarised, light settings) on 16 vCPUs, summing to 83 s.", "r²SCAN relaxation (20 atoms, 144 k-points, 5 steps): 12 s on 16 vCPUs (AMD EPYC).", "r²SCAN single point with band energies (20 atoms, 162 k-points, bands at 120 k-points): 15 s on 16 vCPUs (AMD EPYC).", "Together these used 41 vCPU-minutes."]}}